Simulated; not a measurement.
{"formula": "Sc2ZrTiN4", "space_group": "P2/m", "property": "band gap", "method": {"name": "HSE06, without phonons or spin–orbit coupling", "program": "dft", "known_error": "In our tests HSE06 closed several narrow gaps, of up to 0.3 eV, and an optical one of 0.75 eV. A zero can also be false where the real crystal has a lower symmetry."}, "notes": ["The calculation keeps the crystal's symmetry, so it could miss a gap that needs orbitals or charges to order, or atoms to pair."], "values": {"band_gap_eV": 0.0}, "structure": {"cell": {"a": 5.439, "b": 3.148, "c": 5.47, "beta": 109.37}, "sites": [["Sc", "1a", 0, 0, 0], ["Sc", "1e", 0.5, 0.5, 0], ["Zr", "1f", 0, 0.5, 0.5], ["Ti", "1g", 0.5, 0, 0.5], ["N", "2m", 0.2551, 0, 0.7464], ["N", "2n", 0.2591, 0.5, 0.2584]], "relaxed_in": "r²SCAN", "starting_structure": "a calculated one from the Alexandria database"}, "ground_state": {"method": "r²SCAN", "program": "dft", "energy_above_hull_meV_per_atom": 35, "band_gap_eV": 0.0, "magnetic_order": "none"}, "run_times": {"this_property": ["HSE06 single point with band energies (8 atoms, 180 k-points, bands at 8 k-points): 20 s on 16 vCPUs (AMD EPYC).", "HSE06 single point (8 atoms, 180 k-points): 10 s on 16 vCPUs (AMD EPYC).", "Together these used 8.0 vCPU-minutes."]}}